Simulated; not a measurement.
{"formula": "Zr12Co5Bi", "space_group": "Immm", "property": "plasma frequency and Fermi velocity", "method": {"name": "r²SCAN", "program": "The DFT code and BoltzTraP2 26.3.1", "known_error": "In our tests on 28 metals, its plasma frequencies missed the measured ones by 13% in the median and were mostly too high, most of all in the magnets Fe and FeSn, at 1.7 and 2.6 times the measured."}, "notes": ["BoltzTraP2 interpolated the bands from 729 irreducible k-points. The sums over the Fermi surface are at 300 K, without spin–orbit coupling. The plasma frequency is Drude's, unscreened. All electrons are taken to have one mean free path λ, which isn't calculated. Correlations that make electrons heavier are left out.", "These are the figures of the magnetic order that is given, and can change much with that order.", "The remaining notes are on the crystal's structure and ground state.", "r²SCAN puts the magnetic metals Cr, Fe and Co too low in energy beside many of their compounds, so one that has been made can seem unstable, most of all where that element is among its competing phases.", "r²SCAN can give a metal moments that are too large, or that the real one lacks, and can choose the wrong order."], "structure": {"cell": {"a": 8.346, "b": 8.684, "c": 9.897}, "sites": [["Zr", "8l", 0, 0.1906, 0.2194], ["Zr", "8m", 0.3146, 0, 0.3217], ["Zr", "8n", 0.2925, 0.181, 0], ["Co", "2a", 0, 0, 0], ["Co", "4g", 0, 0.3411, 0], ["Co", "4j", 0.5, 0, 0.1254], ["Bi", "2c", 0.5, 0.5, 0]], "relaxed_in": "r²SCAN", "starting_structure": "a calculated one from the Alexandria database"}, "values": {"plasma_frequency_eV": 1.7, "rms_fermi_velocity_1e5_m_per_s": 1.76, "resistivity_times_mean_free_path_1e-16_ohm_m2": 33.0, "lowest_plasma_frequency_eV": 1.66, "highest_plasma_frequency_eV": 1.76, "resistivity_times_mean_free_path_along_best_axis_1e-16_ohm_m2": 31.1, "resistivity_times_mean_free_path_along_worst_axis_1e-16_ohm_m2": 35.4, "spin_polarisation_of_current_percent": 56}, "ground_state": {"method": "r²SCAN", "program": "dft", "energy_above_hull_meV_per_atom": 74, "magnetic_order": "ferrimagnetic"}, "notes_on_the_results": {"notes": ["The plasma frequency is 1.76 eV along c, 1.69 along a and 1.66 along b, with a root mean square of 1.70.", "The resistivity times λ is 31.1 × 10⁻¹⁶ Ω m² along c, 32.8 along a and 35.4 along b, with a harmonic mean of 33.0.", "The mean plasma frequency is 1.50 eV for the majority spin and 0.80 eV for the minority spin, which add in squares. In these sums the two spins have 0.48 and 0.23 states per eV and atom, with root-mean-square velocities of 1.89 and 1.46 × 10⁵ m/s. With one relaxation time, the current's spin polarisation is 56%, in favour of the majority spin."]}, "run_times": {"this_property": ["r²SCAN single point with band energies, 8 runs (18 atoms, 256 k-points, spin-polarised): from 70 s (bands at 46 k-points) to 4.1 min (bands at 320 k-points) on 16 vCPUs (Intel Xeon), summing to 21 min.", "BoltzTraP2, band interpolation and Boltzmann transport, 4 runs (18 atoms, 28 bands): from 5 s (46 irreducible k-points) to 8 s (729 irreducible k-points) on 4 vCPUs (AMD EPYC), summing to 27 s.", "Together these used 5.6 vCPU-hours."]}}